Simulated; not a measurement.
{"formula": "Sr2CeSnO6", "space_group": "P2_1/c", "property": "band gap", "method": {"name": "HSE06, without phonons or spin–orbit coupling, but for the values that name the coupling", "program": "dft", "known_error": "In our three tests on gaps that end in an empty f level, HSE06 without spin–orbit coupling lay 0 to 1.1 eV above the measured optical gap."}, "notes": ["The change that spin–orbit coupling makes to the gap is from HSE06 made self-consistent with it.", "Coordinates of k are in the reciprocal axes of the conventional cell."], "caution": "The crystal's structure or ground state is in some doubt; see the notes after the results.", "values": {"band_gap_eV": 4.28, "gap_type": "direct", "valence_top_at": "zone-boundary point k = (0.5, 0, 0)", "conduction_bottom_at": "zone-boundary point k = (0.5, 0, 0)", "least_direct_gap_eV": 4.28, "band_gap_with_spin_orbit_eV": 4.17, "least_direct_gap_with_spin_orbit_eV": 4.17}, "structure": {"cell": {"a": 5.875, "b": 5.969, "c": 10.192, "beta": 124.92}, "sites": [["Sr", "4e", 0.2609, 0.0404, 0.7507], ["Ce", "2a", 0, 0, 0], ["Sn", "2d", 0.5, 0, 0.5], ["O", "4e", 0.1737, 0.0275, 0.2601], ["O", "4e", 0.2634, 0.7005, 0.0451], ["O", "4e", 0.3493, 0.2177, 0.0467]], "relaxed_in": "r²SCAN", "starting_structure": "a calculated one from the Alexandria database"}, "ground_state": {"method": "r²SCAN", "program": "dft", "energy_above_hull_meV_per_atom": 6, "band_gap_eV": 2.61, "band_gap_with_spin_orbit_eV": 2.52, "magnetic_order": "none"}, "notes_on_the_results": {"notes": ["The remaining notes are on the crystal's structure and ground state.", "Learned potentials relaxed some other structures of this formula and put them higher, and DFT didn't calculate them, so one may still be lower."]}, "run_times": {"this_property": ["HSE06 single point with band energies, 2 runs (20 atoms): 71 s (18 k-points, bands at 1 k-point) and 3.1 min (36 k-points, bands at 6 k-points) on 16 vCPUs (Intel Xeon).", "HSE06+SOC single point with band energies (20 atoms, 18 k-points, bands at 1 k-point): 6.7 min on 32 vCPUs (Intel Xeon).", "Together these used 4.7 vCPU-hours."]}}